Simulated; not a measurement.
{"formula": "TmRe2", "space_group": "P6_3/mmc", "property": "plasma frequency and Fermi velocity", "method": {"name": "r²SCAN", "program": "Our DFT code and BoltzTraP2 26.3.1", "known_error": "In our tests on 28 metals, its plasma frequencies missed the measured ones by 13% in the median and were mostly too high, most of all in the magnets Fe and FeSn, at 1.7 and 2.6 times the measured."}, "notes": ["BoltzTraP2 interpolated the bands from 1254 irreducible k-points. The sums over the Fermi surface are at 300 K, without spin–orbit coupling. The plasma frequency is Drude's, unscreened. All electrons are taken to have one mean free path λ, which isn't calculated. Correlations that make electrons heavier are left out.", "The remaining notes are on the crystal's structure and ground state.", "Tm is calculated as trivalent, with its 4f electrons held in the core, so their moment and levels are left out. Its PAW file is pslibrary's, regenerated with an added f projector that was set by agreement with VASP.", "The ground state's values with spin–orbit coupling are our DFT code's without it, plus the changes that VASP finds in r²SCAN, since our DFT code can't add it with our PAW files that hold 4f electrons in the core."], "values": {"plasma_frequency_eV": 4.08, "rms_fermi_velocity_1e5_m_per_s": 4.12, "resistivity_times_mean_free_path_1e-16_ohm_m2": 13.3, "lowest_plasma_frequency_eV": 3.97, "highest_plasma_frequency_eV": 4.28, "resistivity_times_mean_free_path_along_best_axis_1e-16_ohm_m2": 11.6, "resistivity_times_mean_free_path_along_worst_axis_1e-16_ohm_m2": 14.3}, "structure": {"cell": {"a": 5.36, "c": 8.731}, "sites": [["Tm", "4f", "1/3", "2/3", 0.0618], ["Re", "2a", 0, 0, 0], ["Re", "6h", 0.8289, 0.6578, 0.25]], "relaxed_in": "r²SCAN", "starting_structure": "a calculated one from the Materials Project"}, "ground_state": {"method": "r²SCAN", "program": "our DFT code", "energy_above_hull_meV_per_atom": 0, "magnetic_order_without_4f_moments": "none"}, "notes_on_the_results": {"notes": ["The plasma frequency is 3.97 eV in the ab plane and 4.28 along c, with a root mean square of 4.08. On their own k-mesh, these sums have 0.68 states per eV and atom at the Fermi level.", "The resistivity times λ is 14.3 × 10⁻¹⁶ Ω m² in the ab plane and 11.6 along c, with a harmonic mean of 13.3."]}, "run_times": {"this_property": ["Our DFT code, r²SCAN single point with band energies (12 atoms, 320 k-points, bands at 48 k-points): 20 s on 4 vCPUs (AMD EPYC).", "Our DFT code, r²SCAN single point with band energies, 9 runs (12 atoms, 320 k-points): from 8 s (bands at 95 k-points) to 28 s (bands at 627 k-points) on 16 vCPUs (AMD EPYC), summing to 2.9 min.", "BoltzTraP2, band interpolation and Boltzmann transport, 5 runs (12 atoms): from 10 s (13 bands, 198 irreducible k-points) to 33 s (14 bands, 1,254 irreducible k-points) on 4 vCPUs (Intel Xeon), summing to 78 s.", "Together these used 53 vCPU-minutes."]}}